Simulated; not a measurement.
{"material": "ZrCr₂ on Si(110)", "family": "metallic compounds on silicon and germanium", "design": {"semiconductor": "Si", "face": "(110)", "contact": "ZrCr2"}, "name": "ZrCr₂ on Si(110)", "semiconductor": "Si", "semiconductor_face": "(110)", "contact": "ZrCr2", "contact_structure": "relaxed from COD 1524738", "contact_space_group": "Fd-3m", "spin": "none, so any magnetic order is left out", "terminating_element": null, "segregated_element": null, "method": "Periodic cells of alternating semiconductor and contact, each with two interfaces and its own orientation of the contact, which takes the strain. The learned potential PET-MAD chose each cell's endings and arrangement. Our DFT code then relaxed all but the semiconductor's middle in r²SCAN (PAW, 480 eV). A barrier joins r²SCAN's Fermi level to the bulk's HSE06 band edges through the electrostatic potential in that middle, with spin–orbit coupling in the valence edge. It and the interface energy are means of the cell's two interfaces. The interface energy is against the bulk semiconductor and the strained contact, whose strain energy is the learned potential's, at the chemical potentials given, which are in the middle of any range that is left free, and against the pure element for any added atoms. That with no reservoir has each cell at the potentials that favour it least, of those that the two crystals allow. A relaxation has settled once its forces are under 0.12 eV/Å and the next step promises under 0.03 eV, or once they are under 0.35 eV/Å and two steps have gained under 0.03 eV.", "check_against_measurements": {"summary": "This method failed its comparison with measurements on such contacts. Against published barriers of 12 compound contacts on Si and Ge, half of them sputtered nitrides and most with one reading, it was 0.30 eV off (root mean square). The difference between two contacts was 0.36 eV off, which is worse than the 0.26 eV of predicting none, and had the right sign in only 7 of 18 pairs that differ by 0.2 eV or more. Three of the nitrides, including the worst miss, had an amorphous layer at the interface, which the calculation lacks, but it fails without them too. SiGe and interface energies are unchecked. So these values are this method's, and aren't known to be a real contact's.", "properties": {}}, "notes": ["every interface is clean and at 0 K; the search lets the outer 3 to 4 Å of each crystal mix, which for a reactive metal can take up most or all of the contact, as that may be only 11 Å thick", "the search is short and can miss the lowest arrangement, and the barriers have no image lowering or band bending", "the k-mesh is shifted to leave out the zone's centre, so states at a band's very edge aren't sampled; a negative barrier means that the Fermi level lies in the band, and its size is rough", "VASP supplied the band edges' small steps from the k-mesh to the true extrema, and the spin–orbit shift"], "caution": "Some of these results are doubtful; see the notes after them.", "electron_barrier_eV": 0.41, "hole_barrier_eV": 0.71, "hse06_band_gap_eV": 1.12, "interface_energy_J_per_m2": -0.11, "interface_energy_with_no_reservoir_J_per_m2": -0.11, "values_are": "means over the cells", "cells_without_a_result": 0, "barrier_standard_error_eV": 0.14, "barrier_standard_error_is": "from the 0.14 eV by which such a contact's cells usually scatter", "chemical_potentials_against_the_elements_eV": {"Si": 0.0, "Zr": 0.0, "Cr": 0.0}, "cells": [{"contact_face": "(110)", "contact_strains_percent": [-6.3, -6.3], "area_angstrom2": 62.8, "formula": "Cr38Si81Zr24", "electron_barrier_eV": 0.41, "hole_barrier_eV": 0.71, "interface_energy_J_per_m2": -0.11, "k_mesh": [4, 4, 1], "largest_force_eV_per_angstrom": 0.067, "relaxation_settled": true, "thickest_mixed_layer_angstrom": 2.0, "contact_atoms": 62, "contact_atoms_over_3.6_angstrom_from_the_semiconductors": 34, "structure_from_the_learned_potential": {"lattice_angstrom": [[3.846, 5.44, 0.0], [-7.693, 5.44, 0.0], [-5.56, 0.273, 39.01]], "species": ["Cr", "Cr", "Cr", "Cr", "Zr", "Cr", "Cr", "Cr", "Zr", "Cr", "Zr", "Zr", "Cr", "Si", "Si", "Cr", "Si", "Si", "Si", "Si", "Zr", "Zr", "Si", "Si", "Si", "Si", "Si", "Si", "Si", "Si", "Si", "Si", "Si", "Si", "Si", "Si", "Si", "Si", "Si", "Si", "Si", "Si", "Si", "Si", "Si", "Si", "Si", "Si", "Si", "Si", "Si", "Si", "Si", "Si", "Si", "Si", "Si", "Si", "Si", "Si", "Si", "Si", "Si", "Si", "Si", "Si", "Si", "Si", "Si", "Si", "Si", "Si", "Si", "Si", "Si", "Si", "Si", "Si", "Si", "Si", "Si", "Si", "Si", "Si", "Si", "Si", "Si", "Si", "Zr", "Zr", "Si", "Si", "Si", "Si", "Si", "Si", "Si", "Si", "Si", "Zr", "Cr", "Zr", "Zr", "Cr", "Cr", "Cr", "Zr", "Cr", "Cr", "Cr", "Cr", "Zr", "Zr", "Cr", "Zr", "Cr", "Zr", "Cr", "Cr", "Cr", "Cr", "Cr", "Cr", "Zr", "Zr", "Zr", "Zr", "Cr", "Cr", "Cr", "Cr", "Cr", "Cr", "Cr", "Cr", "Zr", "Zr", "Zr", "Zr", "Cr", "Cr", "Cr", "Cr"], "cartesian_positions_angstrom": [[0.039, 1.361, -15.447], [0.016, 5.408, -15.438], [-3.825, 4.062, -15.401], [-3.825, 8.154, -15.356], [-2.356, 6.14, -14.132], [-1.839, 8.832, -14.1], [0.03, 7.441, -14.107], [1.891, 6.071, -14.1], [1.438, 3.388, -14.104], [-3.814, 10.189, -14.077], [-5.256, 6.063, -14.085], [-1.438, 3.395, -14.089], [-0.077, 1.213, -12.834], [-3.78, 8.162, -12.793], [-3.734, 4.108, -12.794], [-0.045, 5.525, -12.649], [-1.33, 7.519, -11.98], [-2.372, 1.91, -11.972], [-0.12, 3.364, -11.705], [-5.823, 7.416, -11.665], [2.369, 4.743, -11.443], [-6.046, 4.631, -11.369], [-0.03, 5.36, -9.805], [-1.927, 6.799, -9.762], [-3.798, 5.295, -9.746], [1.848, 6.864, -9.631], [-5.599, 6.775, -9.432], [0.036, 0.164, -9.37], [-0.027, 4.078, -7.782], [-1.908, 8.153, -7.766], [-3.836, 4.098, -7.722], [-1.943, 2.729, -7.682], [1.94, 2.792, -7.623], [-3.815, 9.541, -7.602], [-1.918, 6.808, -5.806], [-5.757, 6.803, -5.753], [-1.924, 1.344, -5.772], [-3.837, 5.44, -5.778], [0.015, 0.02, -5.716], [-0.009, 5.426, -5.812], [-3.846, 4.08, -3.846], [-3.846, 9.519, -3.846], [0.0, 4.08, -3.846], [-1.923, 8.159, -3.846], [1.923, 2.72, -3.846], [-1.923, 2.72, -3.846], [-1.923, 6.8, -1.923], [-5.77, 6.8, -1.923], [-1.923, 1.36, -1.923], [-3.846, 5.44, -1.923], [0.0, 0.0, -1.923], [0.0, 5.44, -1.923], [-3.846, 4.08, 0.0], [-3.846, 9.519, 0.0], [0.0, 4.08, 0.0], [-1.923, 8.159, 0.0], [1.923, 2.72, 0.0], [-1.923, 2.72, 0.0], [-1.923, 6.8, 1.923], [-5.77, 6.8, 1.923], [-1.923, 1.36, 1.923], [-3.846, 5.44, 1.923], [0.0, 0.0, 1.923], [0.0, 5.44, 1.923], [-3.846, 4.08, 3.846], [-3.846, 9.519, 3.846], [0.0, 4.08, 3.846], [-1.923, 8.159, 3.846], [1.923, 2.72, 3.846], [-1.923, 2.72, 3.846], [-1.92, 6.778, 5.748], [-5.778, 6.801, 5.773], [-1.929, 1.352, 5.747], [-3.859, 5.442, 5.785], [-0.004, -0.004, 5.778], [0.004, 5.421, 5.806], [-1.958, 2.714, 7.652], [-3.834, 9.472, 7.68], [-1.928, 8.112, 7.668], [-5.759, 8.136, 7.721], [-3.88, 4.068, 7.716], [-0.012, 4.044, 7.758], [0.01, 0.069, 9.506], [-1.868, 1.387, 9.556], [-1.994, 6.76, 9.572], [-5.737, 6.783, 9.658], [-0.043, 5.393, 9.715], [-3.807, 5.2, 9.833], [0.18, 7.846, 11.145], [-3.994, 7.587, 11.578], [-3.778, 10.536, 11.778], [-1.806, 9.246, 11.852], [-0.34, 4.923, 12.071], [0.9, 2.354, 12.07], [-2.939, 5.025, 12.17], [-1.748, 2.895, 13.005], [2.142, 4.315, 13.024], [-1.644, 7.087, 13.065], [-5.486, 5.764, 13.098], [0.695, 6.344, 14.203], [0.203, 3.639, 14.219], [-0.233, 0.968, 14.221], [-4.083, 3.691, 14.26], [-5.517, 7.753, 14.284], [-3.548, 6.358, 14.295], [-1.658, 4.978, 14.297], [-3.149, 9.076, 14.304], [2.169, 4.342, 15.542], [-1.702, 2.948, 15.562], [-5.543, 5.696, 15.576], [-1.664, 7.078, 15.58], [-0.23, 5.019, 16.888], [0.71, 2.292, 16.896], [2.158, 6.373, 16.893], [-3.125, 5.006, 16.915], [0.237, 7.73, 16.904], [-4.083, 7.742, 16.919], [-3.62, 10.466, 16.912], [-1.686, 9.109, 16.923], [-1.686, 2.975, 18.236], [-5.533, 5.7, 18.244], [2.159, 4.339, 18.231], [-1.681, 7.054, 18.246], [-3.137, 9.088, 19.584], [0.712, 6.363, 19.583], [-0.24, 0.95, 19.58], [-4.08, 3.664, 19.588], [0.233, 3.657, 19.579], [-3.608, 6.375, 19.587], [-1.681, 5.011, 19.586], [-5.536, 7.742, 19.582], [-1.69, 7.052, 20.919], [2.158, 4.335, 20.921], [-1.69, 2.977, 20.936], [-5.533, 5.698, 20.914], [0.712, 2.294, 22.255], [-3.134, 5.005, 22.265], [-0.237, 5.022, 22.269], [-4.087, 7.746, 22.26], [0.244, 7.729, 22.265], [-3.617, 10.465, 22.249], [-1.692, 9.097, 22.259], [2.16, 6.382, 22.254]]}, "structure_relaxed_in_r2scan": {"lattice_angstrom": [[3.846, 5.44, 0.0], [-7.693, 5.44, 0.0], [-5.547, 0.168, 39.104]], "species": ["Cr", "Cr", "Cr", "Cr", "Zr", "Cr", "Cr", "Cr", "Zr", "Cr", "Zr", "Zr", "Cr", "Si", "Si", "Cr", "Si", "Si", "Si", "Si", "Zr", "Zr", "Si", "Si", "Si", "Si", "Si", "Si", "Si", "Si", "Si", "Si", "Si", "Si", "Si", "Si", "Si", "Si", "Si", "Si", "Si", "Si", "Si", "Si", "Si", "Si", "Si", "Si", "Si", "Si", "Si", "Si", "Si", "Si", "Si", "Si", "Si", "Si", "Si", "Si", "Si", "Si", "Si", "Si", "Si", "Si", "Si", "Si", "Si", "Si", "Si", "Si", "Si", "Si", "Si", "Si", "Si", "Si", "Si", "Si", "Si", "Si", "Si", "Si", "Si", "Si", "Si", "Si", "Zr", "Zr", "Si", "Si", "Si", "Si", "Si", "Si", "Si", "Si", "Si", "Zr", "Cr", "Zr", "Zr", "Cr", "Cr", "Cr", "Zr", "Cr", "Cr", "Cr", "Cr", "Zr", "Zr", "Cr", "Zr", "Cr", "Zr", "Cr", "Cr", "Cr", "Cr", "Cr", "Cr", "Zr", "Zr", "Zr", "Zr", "Cr", "Cr", "Cr", "Cr", "Cr", "Cr", "Cr", "Cr", "Zr", "Zr", "Zr", "Zr", "Cr", "Cr", "Cr", "Cr"], "cartesian_positions_angstrom": [[0.03, 1.45, -15.482], [-0.002, 5.49, -15.461], [-3.827, 4.177, -15.423], [-3.833, 8.222, -15.374], [-2.364, 6.238, -14.144], [-1.845, 8.926, -14.098], [0.037, 7.503, -14.126], [1.923, 6.153, -14.132], [1.432, 3.464, -14.134], [-3.815, 10.291, -14.083], [-5.271, 6.155, -14.094], [-1.452, 3.474, -14.121], [-0.092, 1.3, -12.827], [-3.821, 8.269, -12.77], [-3.729, 4.181, -12.793], [-0.083, 5.636, -12.702], [-1.322, 7.55, -11.948], [-2.363, 1.977, -11.959], [-0.097, 3.471, -11.741], [-5.858, 7.504, -11.657], [2.361, 4.84, -11.458], [-6.064, 4.712, -11.368], [-0.037, 5.237, -9.805], [-1.904, 6.721, -9.754], [-3.782, 5.26, -9.764], [1.801, 6.814, -9.612], [-5.576, 6.758, -9.444], [0.034, 0.172, -9.368], [-0.033, 4.028, -7.759], [-1.906, 8.127, -7.778], [-3.836, 4.077, -7.726], [-1.956, 2.686, -7.66], [1.948, 2.766, -7.628], [-3.812, 9.531, -7.61], [-1.918, 6.803, -5.806], [-5.754, 6.796, -5.751], [-1.928, 1.319, -5.758], [-3.838, 5.428, -5.786], [0.02, 0.003, -5.721], [-0.015, 5.407, -5.809], [-3.846, 4.08, -3.846], [-3.846, 9.519, -3.846], [0.0, 4.08, -3.846], [-1.923, 8.159, -3.846], [1.923, 2.72, -3.846], [-1.923, 2.72, -3.846], [-1.923, 6.8, -1.923], [-5.77, 6.8, -1.923], [-1.923, 1.36, -1.923], [-3.846, 5.44, -1.923], [0.0, 0.0, -1.923], [0.0, 5.44, -1.923], [-3.846, 4.08, 0.0], [-3.846, 9.519, 0.0], [0.0, 4.08, 0.0], [-1.923, 8.159, 0.0], [1.923, 2.72, 0.0], [-1.923, 2.72, 0.0], [-1.923, 6.8, 1.923], [-5.77, 6.8, 1.923], [-1.923, 1.36, 1.923], [-3.846, 5.44, 1.923], [0.0, 0.0, 1.923], [0.0, 5.44, 1.923], [-3.846, 4.08, 3.846], [-3.846, 9.519, 3.846], [0.0, 4.08, 3.846], [-1.923, 8.159, 3.846], [1.923, 2.72, 3.846], [-1.923, 2.72, 3.846], [-1.911, 6.79, 5.746], [-5.769, 6.809, 5.758], [-1.921, 1.364, 5.746], [-3.85, 5.451, 5.775], [0.002, 0.006, 5.77], [0.011, 5.431, 5.8], [-1.948, 2.734, 7.645], [-3.828, 9.494, 7.669], [-1.915, 8.146, 7.65], [-5.746, 8.155, 7.684], [-3.861, 4.107, 7.72], [0.002, 4.064, 7.75], [0.031, 0.092, 9.495], [-1.843, 1.429, 9.561], [-1.99, 6.773, 9.532], [-5.707, 6.803, 9.598], [-0.038, 5.425, 9.705], [-3.799, 5.217, 9.845], [0.156, 7.88, 11.104], [-4.029, 7.592, 11.565], [-3.792, 10.6, 11.796], [-1.824, 9.264, 11.844], [-0.415, 4.952, 12.054], [0.897, 2.266, 12.108], [-2.97, 5.065, 12.2], [-1.778, 2.864, 13.0], [2.175, 4.253, 13.005], [-1.666, 7.055, 13.043], [-5.48, 5.756, 13.118], [0.68, 6.307, 14.187], [0.184, 3.603, 14.175], [-0.249, 0.936, 14.289], [-4.087, 3.663, 14.253], [-5.528, 7.739, 14.332], [-3.546, 6.354, 14.343], [-1.684, 4.945, 14.337], [-3.145, 9.067, 14.333], [2.161, 4.321, 15.574], [-1.728, 2.908, 15.593], [-5.558, 5.66, 15.639], [-1.668, 7.061, 15.616], [-0.246, 4.976, 16.914], [0.713, 2.282, 16.935], [2.148, 6.35, 16.916], [-3.124, 4.998, 16.956], [0.229, 7.713, 16.928], [-4.096, 7.718, 16.964], [-3.624, 10.439, 16.95], [-1.686, 9.088, 16.949], [-1.696, 2.941, 18.268], [-5.54, 5.685, 18.294], [2.159, 4.325, 18.267], [-1.674, 7.034, 18.288], [-3.132, 9.079, 19.637], [0.713, 6.352, 19.627], [-0.248, 0.927, 19.628], [-4.085, 3.644, 19.637], [0.23, 3.638, 19.627], [-3.604, 6.363, 19.635], [-1.678, 4.984, 19.627], [-5.542, 7.732, 19.633], [-1.688, 7.041, 20.97], [2.159, 4.334, 20.985], [-1.691, 2.948, 20.993], [-5.53, 5.685, 20.965], [0.714, 2.289, 22.313], [-3.118, 4.992, 22.32], [-0.24, 4.993, 22.323], [-4.099, 7.725, 22.319], [0.238, 7.717, 22.33], [-3.615, 10.448, 22.314], [-1.688, 9.087, 22.318], [2.161, 6.37, 22.329]]}}], "notes_on_the_results": {"notes": ["in its cell the two crystals have mixed, so the interface isn't abrupt: the barrier there is that of the mixed layer found, and not of the contact's own crystal and face, and the interface energy includes the heat of that reaction, as far as this thin cell and short search let it go"]}, "run_times": ["structure search with the learned potential PET-MAD, 2 runs (136 to 143 atoms): 1,073 to 1,274 s each on 16 vCPUs (AMD EPYC).", "r²SCAN relaxation in our DFT code (143 atoms): 156 s on 16 vCPUs (AMD EPYC).", "r²SCAN single point in our DFT code (143 atoms): 860 s on 16 vCPUs (AMD EPYC)."]}